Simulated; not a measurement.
{"formula": "Na2TlHgCl6", "space_group": "R3", "property": "magnetic ground state among collinear orders", "method": {"name": "r²SCAN+rVV10", "program": "dft", "known_error": "On oxides and halides that come out as metals without a U in our tests, it told rightly whether a magnet has a net moment or is an antiferromagnet in 25 of 44, and gave moments to 32 of 38 that have no magnetic order. Its competing phases and elements may have used any of our builds. Put on one zero, their energies agreed within 0.13 meV per atom in nine of ten, but about one magnetic run in fifty ended in another state."}, "notes": ["The moments are spins alone, and a site's is that within a sphere whose radius is about 0.4 of its atom's shortest bond.", "A label such as Cl1 counts that element's sites, in the structure's order.", "The values with spin–orbit coupling rest on a further run, with no atom moved and the spins started along c. All the others leave it out.", "Without a U, r²SCAN+rVV10 can turn an insulating oxide or halide with moments into a metal.", "r²SCAN+rVV10 can give a metal moments that are too large, or that the real one lacks, and can choose the wrong order."], "caution": "Some of these results are doubtful; see the notes after them.", "values": {"magnetic_order": "antiferromagnetic", "kind_of_order_is_decided_in_this_method": false, "net_moment_μB_per_formula_unit": 0.0, "site_moments_μB": {"Tl": [0.12, -0.12], "Cl1": [0.03, -0.03], "Cl2": [0.04, -0.04]}, "with_spin_orbit": {"sizes_of_spin_moments_μB": {"Tl": 0.15}}, "without_it_on_the_same_k_points": {"sizes_of_spin_moments_μB": {"Tl": 0.15}}, "list_of_orders": [{"order": "the ground state's order (spins opposed in 2/3 of the Tl–Tl pairs at 6.91 Å)", "energy_meV_per_magnetic_atom": -9.4}, {"order": "no moments", "energy_meV_per_magnetic_atom": 0}]}, "structure": {"cell": {"a": 6.914, "c": 18.818}, "sites": [["Na", "3a", 0, 0, 0], ["Na", "3a", 0, 0, 0.4971], ["Tl", "3a", 0, 0, 0.1972], ["Hg", "3a", 0, 0, 0.6956], ["Cl", "9b", 0.0283, 0.3441, 0.7638], ["Cl", "9b", 0.0359, 0.6717, 0.2679]], "relaxed_in": "r²SCAN+rVV10", "starting_structure": "a calculated one from the Alexandria database"}, "ground_state": {"method": "r²SCAN+rVV10", "program": "dft", "energy_above_hull_meV_per_atom": 75}, "notes_on_the_results": {"notes": ["By their coarse meshes of k-points, the list's energies can be several meV off.", "The magnetic order is undecided, since the lowest states are too close to rank with confidence. The values are for one of them. Spins are opposed in 2/3 of the Tl–Tl pairs at 6.91 Å and in 2/3 at 7.44 Å. The spins form alternating (012) layers, 5.1 Å apart.", "This is the lowest state found from six collinear starts. The list's distances and energies, per Tl, are from rougher runs with fewer k-points, on the structure relaxed from parallel spins. With the full k-points, and relaxed only where that promised a gain, this state lies 1.8 meV per Tl below the state without moments. Relaxing this order promised next to no gain, so its structure is the one to which the parallel start relaxed.", "By the formula's charges, its Tl has a partly filled s shell, so in the real crystal those ions may split into two valences, and have no moments. In our tests the lowest forms of BaBiO₃, SrBiO₃ and BiO₂ had two Bi sites and no moments."]}}